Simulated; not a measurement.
{"formula": "Rb2U2O7", "space_group": "P2_1/c", "property": "surface energy and band edges", "of": {"face": "(0 1 0)", "termination": "2 O, with RbUO at 0.14 Å beneath it as cut"}, "method": {"name": "r²SCAN on a slab, with HSE06 for the band edges that are marked so", "program": "dft", "known_error": "In our tests on ten faces, ionisation energies were on average 0.4 eV off in HSE06 and 0.8 in r²SCAN, and up to 1.1 and 1.7 too low (MgO), and seven faces' affinities 0.3 and 0.4 eV off on average, and up to 0.9 and 1.2; the surface energy is untested."}, "notes": ["The cut breaks 8.2 Rb–O (2.79 to 2.92 Å) and 4.1 U–O (2.27 Å) bonds per nm², for the two new faces together.", "The slab is bare and stoichiometric. A learned potential (PET-OMat) chose its cut and starting positions, from which r²SCAN relaxed it, with its middle held. A reconstruction may have been missed.", "The remaining notes are on the crystal's structure and ground state.", "A real form can lie above another if it is made at high pressure or temperature. DFT can also misrank two forms, as r²SCAN puts rutile above anatase, and hcp Co above bcc.", "Where empty 5f levels set the gap, that in r²SCAN can be far narrower than a hybrid functional's, and we haven't tested it against measurement.", "With spin–orbit coupling a gap in r²SCAN is usually too narrow, so it needn't be nearer the real one than the gap without."], "values": {"surface_energy_J_per_m2": 0.5, "ionisation_energy_eV": 4.42, "electron_affinity_eV": 2.33, "ionisation_energy_hse06_eV": 5.23, "electron_affinity_hse06_eV": 1.59, "gap_at_face_eV": 2.09, "tensile_surface_stress_averaged_over_directions_N_per_m": 0.0, "outer_atoms_move_out_from_slab_middle_A": {"O": -0.03}}, "structure": {"cell": {"a": 7.382, "b": 8.045, "c": 6.99, "beta": 108.72}, "sites": [["Rb", "4e", 0.4932, 0.1195, 0.2268], ["U", "4e", 0.0067, 0.6217, 0.7776], ["O", "2a", 0, 0, 0], ["O", "4e", 0.0153, 0.6387, 0.1092], ["O", "4e", 0.2587, 0.1371, 0.8087], ["O", "4e", 0.2729, 0.6193, 0.8665]], "relaxed_in": "r²SCAN", "starting_structure": "a measured one from the Crystallography Open Database", "slab": {"atoms": 66, "thickness_A": 24.1, "surface_cell": {"a": 6.99, "b": 7.38, "gamma": 108.7}}}, "ground_state": {"method": "r²SCAN", "program": "dft", "energy_above_hull_meV_per_atom": 12, "magnetic_order": "none"}, "notes_on_the_results": {"notes": ["The band edges in HSE06 rest on its gap for the crystal, of 3.64 eV. Spin–orbit coupling, which is left out, may narrow this gap, as it does those of UO₃'s forms by 0.4 to 1.0 eV (Wei et al., 2025). Without it, HSE06's gaps for four of those are 0.3 to 1.3 eV wider than the measured ones.", "The values leave out spin–orbit coupling, which takes the crystal's gap from 2.09 to 1.59 eV, and can move both band edges.", "The remaining notes are on the crystal's structure and ground state.", "The crystal lies 12 meV per atom above another structure of this formula, one built by analogy with a form of Ba₂U₂O₇, in space group Imma."]}, "run_times": {"this_property": ["The learned potential PET-OMat, first guess at the structure, which DFT may not use (22 atoms): 11 s on 4 vCPUs (AMD EPYC).", "The learned potential PET-OMat, screening and relaxations of candidate slabs, 4 runs: from 2.6 min (at most 128 atoms, 1 face) to 11 min (at most 128 atoms, 14 faces) on 16 vCPUs (AMD EPYC), summing to 22 min.", "r²SCAN relaxation in a fixed cell, 6 runs (cell with vacuum): from 30 s (44 atoms, 6 k-points, 5 steps) to 2.7 min (132 atoms, 4 k-points, 8 steps) on 16 vCPUs (AMD EPYC), summing to 7.0 min.", "r²SCAN single point, 8 runs: from 13 s (44 atoms, 24 k-points) to 1.9 min (132 atoms, 6 k-points, cell with vacuum) on 16 vCPUs (AMD EPYC), summing to 5.2 min.", "r²SCAN single point, 4 runs: from 12 s (22 atoms, 3×3×3 k-mesh) to 37 s (44 atoms, 4 k-points, cell with vacuum) on 4 vCPUs, summing to 96 s.", "r²SCAN single point with band energies, 3 runs (cell with vacuum): from 43 s (66 atoms, 9 k-points, bands at 16 k-points) to 3.3 min (132 atoms, 6 k-points, bands at 17 k-points) on 16 vCPUs (AMD EPYC), summing to 5.2 min.", "r²SCAN single point with band energies, 2 runs (22 atoms, bands at 1 k-point): 15 s (3×3×3 k-mesh) and 16 s (24 k-points) on 4 vCPUs (Intel Xeon).", "HSE06 single point with band energies (22 atoms, 24 k-points, bands at 3 k-points): 2.5 min on 16 vCPUs (AMD EPYC).", "HSE06 single point, 2 runs (44 atoms, 4 k-points, cell with vacuum): 12 to 20 min each on 16 vCPUs (AMD EPYC).", "HSE06 single point (88 atoms, 2 k-points, cell with vacuum): 83 min on 32 vCPUs (Intel Xeon).", "Together these used 64 vCPU-hours.", "These runs were for 3 cuts of its faces together."]}}